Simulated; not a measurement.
{"material": "amorphous Si₃₇Ge₈Se₅₅", "family": "selector and phase-change alloys", "design": {"base": "Se", "second": "Ge", "second_percent": 8, "third": "Si", "third_percent": 37, "fourth": null, "fourth_percent": 0}, "nominal_atomic_percent": {"Ge": 8.0, "Se": 55.0, "Si": 37.0}, "method": "One cell of this glass, which learned potentials quenched from the melt and DFT then relaxed. One cell's values scatter about the glass's. The melts were cooled under a load, which was chosen to bring six trial glasses near their measured densities. So fast a quench leaves more disorder than a real glass has, and the composition may really crystallise or unmix. VASP then calculated the cells in r²SCAN+rVV10 at one k-point, without spin. A cell counts as relaxed if no force is over 0.15 eV/Å. A learned potential proposes how the ions follow a strain or a field, and directions in which it slides are pinned. That can leave one cell's modulus a fifth too high. The moduli are Voigt's averages, an upper bound. Neighbours are counted within 0.4 Å of the sum of their covalent radii but not across four-membered rings, and their means are over the atoms. The mean bond length averages each kind of bond's median. The formation energy is from the elements' crystals and molecules, whose runs had their own cutoff and k-meshes, with no correction. The electrons' responses are plain r²SCAN's. The spectrum is of independent electrons on a finer mesh, with the empty bands raised by HSE06's shift. Tauc's line is fitted where α is 100,000 to 400,000 per cm. The index is at 1550 nm, from that spectrum alone. The index leaves out the defects' absorption, below the Tauc gap or under 0.25 eV in r²SCAN. A nearly gapless cell's index can be a fifth from the others'.", "check_against_measurements": {"summary": "Against measurements on chalcogenide films and glasses, this method's mean error, and its root-mean-square error in a change, were: density 3% low and 4% (32 cases, and 1 with no value); Young's modulus 14% low and 20% (32 cases); index 7% high and 11% (18 cases); dielectric constant κ 4% high and 24% (8 cases, and 2 with no value); Tauc gap 22% low and 29% (27 cases). Over amorphous materials of all sorts, they were 1% high and 2% for 50 bond lengths, and 1% high and 13% for 53 coordination numbers. Between like materials the Tauc gap did no better than predicting no change. There were too few cases to judge dielectric constant κ. No formation energy or thermal conductivity was compared.", "properties": {"density": {"bar": "met", "least_change_taken_as_resolved": "10%"}, "Young's modulus": {"bar": "missed, with an error in a change of 20%, against a bar of 13% and 44% for predicting no change", "least_change_taken_as_resolved": "22%"}, "refractive index": {"bar": "missed, with an error in a change of 11%, against a bar of 3.5% and 22% for predicting no change", "least_change_taken_as_resolved": "13%"}, "mean bond length": {"bar": "missed, with an error in a change of 2.7% among films, against a bar of 2% and 22% for predicting no change", "least_change_taken_as_resolved": "4%"}, "mean coordination number": {"bar": "missed, with an error in a change of 13% (15% among films), against a bar of 10% and 69% for predicting no change", "least_change_taken_as_resolved": "17%"}}, "failed": {"Tauc gap, between like materials": "an error in a change of 29%, against a bar of 9% and 24% for predicting no change"}}, "atoms_in_the_cell": {"Ge": 8, "Se": 55, "Si": 37}, "density_g_per_cm3": 3.598, "youngs_modulus_gpa": 29.125, "mean_coordination": 2.88, "mean_bond_length_angstrom": 2.345, "formation_energy_ev_per_atom": -0.269, "static_dielectric_constant": 8.306, "refractive_index": 2.522, "tauc_gap_ev": 1.845, "bulk_modulus_gpa": 20.47, "shear_modulus_gpa": 11.531, "electronic_dielectric_constant": 6.25, "hse06_gap_between_levels_at_gamma_ev": 1.754, "failures": [], "structure_from_the_learned_potential": {"cubic_cell_side_angstrom": 13.972, "positions_angstrom": {"Ge": [[0.441, 1.5, 8.382], [2.455, 5.215, 1.864], [8.828, 8.205, 4.717], [5.139, 6.346, 13.58], [12.069, 1.367, 0.693], [4.371, 4.21, 0.758], [1.075, 13.097, 12.827], [8.291, 13.185, 13.448]], "Se": [[13.423, 7.738, 7.803], [8.971, 0.06, 8.149], [8.05, 2.893, 10.255], [10.646, 0.986, 11.602], [5.961, 11.88, 7.28], [2.278, 11.222, 6.125], [8.381, 10.566, 4.632], [1.472, 10.658, 2.631], [1.259, 4.753, 7.445], [3.604, 13.611, 3.329], [10.151, 4.424, 13.068], [3.732, 7.131, 2.521], [2.42, 8.907, 13.536], [7.151, 0.364, 3.141], [0.651, 13.18, 9.193], [8.31, 11.078, 10.81], [7.734, 6.55, 1.281], [0.033, 2.242, 12.257], [5.062, 10.075, 2.831], [6.085, 9.616, 13.428], [12.421, 10.423, 5.83], [11.884, 11.157, 2.379], [11.743, 4.984, 5.789], [10.427, 7.917, 3.049], [4.558, 6.964, 9.196], [7.621, 5.008, 6.122], [0.35, 0.012, 1.17], [6.623, 5.366, 11.868], [1.302, 5.57, 13.618], [5.907, 3.853, 2.54], [4.971, 0.369, 9.874], [13.646, 11.093, 13.217], [1.962, 9.65, 9.74], [9.873, 7.801, 6.785], [9.502, 3.237, 2.828], [4.92, 3.786, 8.548], [10.453, 13.568, 4.684], [3.93, 4.905, 5.361], [0.015, 13.653, 4.547], [12.652, 4.647, 1.936], [0.577, 6.941, 4.407], [3.311, 2.146, 0.045], [10.143, 13.716, 1.261], [9.98, 9.401, 13.807], [11.262, 3.02, 8.501], [11.791, 11.047, 9.532], [3.636, 12.348, 13.75], [7.529, 1.751, 13.764], [2.607, 1.135, 6.965], [5.516, 8.417, 6.081], [0.839, 3.096, 4.524], [10.479, 7.723, 10.553], [6.003, 1.592, 6.128], [13.3, 5.186, 10.495], [2.748, 3.848, 10.708]], "Si": [[9.033, 7.988, 12.261], [2.983, 6.94, 12.439], [7.381, 10.427, 2.574], [7.005, 12.598, 1.588], [4.7, 1.615, 8.0], [2.511, 7.43, 10.14], [1.916, 3.395, 12.773], [0.549, 3.253, 10.234], [1.875, 12.316, 4.149], [11.769, 2.649, 2.834], [2.406, 12.845, 7.743], [7.182, 9.176, 11.45], [12.229, 12.152, 4.395], [4.714, 12.127, 1.901], [12.337, 1.588, 7.056], [4.019, 10.317, 12.718], [9.128, 2.577, 12.227], [12.557, 2.928, 5.058], [11.008, 11.34, 7.383], [8.784, 8.605, 1.602], [9.901, 9.795, 9.745], [6.803, 6.884, 4.992], [13.813, 11.734, 1.376], [4.027, 10.451, 10.339], [5.187, 5.756, 3.648], [8.4, 5.952, 13.135], [4.39, 12.325, 8.895], [6.689, 9.718, 7.637], [5.672, 3.872, 6.385], [5.682, 8.918, 9.652], [9.808, 1.619, 9.544], [8.677, 1.388, 1.852], [10.892, 13.635, 6.939], [9.095, 9.793, 7.595], [0.505, 4.96, 3.252], [13.682, 6.048, 6.301], [0.714, 6.301, 9.061]]}}, "structure_relaxed_by_dft": {"cubic_cell_side_angstrom": 14.015, "positions_angstrom": {"Ge": [[0.638, 1.759, 8.253], [2.452, 5.195, 1.926], [8.828, 8.269, 4.727], [5.129, 6.494, 13.642], [12.092, 1.367, 0.802], [4.392, 4.31, 0.745], [1.004, 13.279, 12.826], [8.283, 13.27, 13.472]], "Se": [[13.398, 7.802, 7.838], [8.998, 13.914, 8.275], [7.871, 2.823, 10.387], [10.675, 1.097, 11.56], [5.984, 11.835, 7.26], [2.297, 11.104, 6.102], [8.341, 10.63, 4.608], [1.476, 10.643, 2.551], [1.205, 4.843, 7.509], [3.651, 13.528, 3.315], [10.148, 4.452, 13.104], [3.724, 7.123, 2.639], [2.463, 8.952, 13.541], [7.135, 0.304, 3.135], [0.638, 13.294, 8.958], [8.376, 11.092, 10.845], [7.802, 6.607, 1.319], [13.921, 2.377, 12.455], [5.09, 10.047, 2.72], [6.155, 9.75, 13.417], [12.458, 10.484, 5.875], [11.952, 11.205, 2.415], [11.747, 5.021, 5.757], [10.471, 8.002, 3.082], [4.586, 6.936, 9.27], [7.679, 5.184, 6.309], [0.348, 0.053, 1.2], [6.596, 5.383, 11.958], [1.274, 5.661, 13.731], [5.958, 3.876, 2.514], [5.095, 0.248, 9.794], [13.682, 11.228, 13.222], [2.014, 9.613, 9.71], [9.923, 7.899, 6.79], [9.534, 3.159, 2.94], [4.802, 3.62, 8.541], [10.537, 13.639, 4.733], [4.033, 4.831, 5.407], [0.11, 13.642, 4.525], [12.702, 4.541, 1.981], [0.555, 6.93, 4.43], [3.294, 2.245, 0.024], [10.147, 13.708, 1.257], [10.015, 9.429, 13.821], [10.757, 3.178, 8.285], [11.888, 11.088, 9.543], [3.621, 12.381, 13.733], [7.556, 1.767, 13.859], [3.223, 0.651, 6.508], [5.526, 8.47, 6.086], [0.831, 3.095, 4.675], [10.533, 7.783, 10.606], [6.542, 1.756, 6.265], [13.22, 5.292, 10.59], [2.581, 3.873, 10.738]], "Si": [[9.061, 7.994, 12.299], [2.971, 6.915, 12.486], [7.408, 10.443, 2.524], [6.996, 12.621, 1.552], [4.894, 1.45, 7.853], [2.492, 7.395, 10.187], [1.841, 3.473, 12.827], [0.321, 3.247, 10.292], [1.916, 12.221, 4.151], [11.801, 2.583, 2.991], [2.45, 12.839, 7.667], [7.224, 9.187, 11.461], [12.31, 12.217, 4.432], [4.703, 12.113, 1.833], [12.318, 1.719, 7.337], [4.049, 10.358, 12.712], [9.112, 2.606, 12.274], [12.582, 2.904, 5.227], [11.068, 11.453, 7.415], [8.85, 8.649, 1.599], [9.992, 9.854, 9.774], [6.82, 6.915, 5.04], [13.856, 11.81, 1.367], [4.053, 10.449, 10.336], [5.228, 5.738, 3.686], [8.393, 5.968, 13.202], [4.395, 12.278, 8.863], [6.737, 9.714, 7.659], [5.804, 3.904, 6.504], [5.709, 8.901, 9.674], [9.657, 1.669, 9.535], [8.704, 1.345, 1.893], [10.94, 13.762, 7.022], [9.152, 9.865, 7.64], [0.486, 4.905, 3.323], [13.679, 6.097, 6.347], [0.615, 6.343, 9.145]]}}, "run_times": ["melt and quench on a learned NEP in LAMMPS, and an anneal on PET-MAD-S 1.6, 6 runs (100 atoms): 1,451 to 1,499 s each on 4 vCPUs (AMD EPYC).", "r²SCAN+rVV10 relaxation in VASP, 6 runs (100 atoms): 533 to 1,262 s each on 16 vCPUs (AMD EPYC).", "r²SCAN response to a field in VASP, 4 runs (100 atoms): 797 to 1,619 s each on 16 vCPUs (AMD EPYC, Intel Xeon).", "r²SCAN+rVV10 force constants in VASP, 4 runs (100 atoms): 374 to 1,028 s each on 16 vCPUs (AMD EPYC, Intel Xeon).", "r²SCAN+rVV10 elastic constants in VASP, 6 runs (100 atoms): 660 to 1,510 s each on 16 vCPUs (AMD EPYC, Intel Xeon).", "HSE06 levels in VASP, 4 runs (100 atoms): 98 to 235 s each on 16 vCPUs (AMD EPYC, Intel Xeon).", "r²SCAN optical spectrum in VASP, 4 runs (100 atoms): 306 to 551 s each on 16 vCPUs (AMD EPYC, Intel Xeon)."]}